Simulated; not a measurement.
{"formula": "Fe3Rh2Ir6", "space_group": "P-1", "property": "magnetic ground state among collinear orders", "method": {"name": "r²SCAN", "program": "dft", "known_error": "On metals of V to Ni other than oxides and halides in our tests, it told rightly whether a magnet has a net moment or is an antiferromagnet in 82 of 96, made strong magnets' net moments 14% too large on average, and gave moments to 13 of 22 that have no magnetic order. Its competing phases and elements may have used any of our builds. Put on one zero, their energies agreed within 0.13 meV per atom in nine of ten, but about one magnetic run in fifty ended in another state."}, "notes": ["The moments are spins alone, and a site's is that within a sphere whose radius is about 0.4 of its atom's shortest bond.", "A label such as Fe1 counts that element's sites, in the structure's order.", "The values with spin–orbit coupling rest on a further run, with no atom moved and the spins started along c. All the others leave it out.", "r²SCAN puts the magnetic metals Cr, Fe and Co too low in energy beside many of their compounds, so one that has been made can seem unstable, most of all where that element is among its competing phases.", "Plain r²SCAN's moments in the antiferromagnetic metals that we tested were about right where the measured ones are large, but 1 to 2 μB too high where those are about 2 μB or less. Plain r²SCAN also gives moments, small or large, to many metals that have no magnetic order."], "caution": "Some of these results are doubtful; see the notes after them.", "values": {"magnetic_order": "antiferromagnetic", "kind_of_order_is_decided_in_this_method": true, "net_moment_μB_per_formula_unit": 0.0, "site_moments_μB": {"Fe1": [3.22, -3.22], "Fe2": [3.17, -3.17], "Rh": [0.11, -0.11], "Ir1": [0.12, -0.12], "Ir2": [0.15, -0.15], "Ir3": [0.04, -0.04]}, "with_spin_orbit": {"sizes_of_spin_moments_μB": {"Fe": 3.17, "Ir": {"from": 0.04, "to": 0.14}}}, "without_it_on_the_same_k_points": {"sizes_of_spin_moments_μB": {"Fe": 3.19, "Ir": {"from": 0.04, "to": 0.16}}}, "list_of_orders": [{"order": "the ground state's order (spins opposed in none of the Fe1–Fe2 pairs at 2.72 Å, none of the Fe2–Fe2 pairs at 2.72 Å, all at 3.78 Å, none at 4.62 Å and 2/3 at 4.64 Å)", "energy_meV_per_magnetic_atom": -89}, {"order": "spins opposed in none of the Fe1–Fe2 pairs at 2.72 Å, all of the Fe2–Fe2 pairs at 2.72 Å, none at 3.78 Å, all at 4.62 Å and 2/3 at 4.64 Å", "energy_meV_per_magnetic_atom": -78}, {"order": "spins opposed in all of the Fe1–Fe2 pairs at 2.72 Å, none of the Fe2–Fe2 pairs at 2.72 Å, none at 3.78 Å, all at 4.62 Å and 1/3 at 4.64 Å", "energy_meV_per_magnetic_atom": -69}, {"order": "parallel spins", "energy_meV_per_magnetic_atom": 0}]}, "structure": {"cell": {"a": 4.623, "b": 6.046, "c": 6.011, "alpha": 107.57, "beta": 104.84, "gamma": 98.31}, "sites": [["Fe", "1a", 0, 0, 0], ["Fe", "2i", 0.0922, 0.8137, 0.3633], ["Rh", "2i", 0.2698, 0.4526, 0.0893], ["Ir", "2i", 0.1855, 0.6415, 0.7252], ["Ir", "2i", 0.3521, 0.2669, 0.45], ["Ir", "2i", 0.4576, 0.0917, 0.8144]], "relaxed_in": "r²SCAN", "starting_structure": "a calculated one from the Alexandria database"}, "ground_state": {"method": "r²SCAN", "program": "dft", "energy_above_hull_meV_per_atom": 48}, "notes_on_the_results": {"notes": ["By their coarse meshes of k-points, the list's energies can be several meV off.", "Spins are parallel out to 2.75 Å, and opposed in all of the Fe2–Fe2 pairs at 3.76 Å and in none of the Fe1–Fe2 pairs at 3.80 Å. The spins form alternating (100) layers, 4.3 Å apart.", "This is the lowest state found from 18 collinear starts. The list's distances and energies, per Fe, are from rougher runs with fewer k-points, on the structure relaxed from parallel spins. With the two compared states relaxed and with the full k-points, this state lies 92 meV per Fe below parallel spins. The list leaves out further states, from −62 up."]}}